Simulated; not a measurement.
{"material": "amorphous Al₀.₇Ga₀.₃O₁.₀₉N₀.₂₇ on Ge", "family": "amorphous insulators on silicon, germanium and other cubic channels", "design": {"channel": "Ge", "host": "Al", "guest": "Ga", "share": 0.3, "nitrogen": 0.2}, "what": "one cell of amorphous Al₀.₇Ga₀.₃O₁.₀₉N₀.₂₇", "formula": "Al37Ga16N15O57", "method": "Quenched from the melt with the learned potential PET-MAD, which also gave the vibrations, and relaxed with its cell in r²SCAN (our DFT code). The gap with vibrations is from one snapshot, so its difference from the gap at rest is noisy. A gap is at Γ. It passes over one filled level for every 20 anions, and up to as many empty ones that are spread over fewer than ten atoms. Our DFT code is version 0.2.0, and VASP is version 6.6.1, in our patched build r10. PET-MAD gives forces in two ways, as the gradient of its energy and by a quicker direct prediction, which needn't agree with it. This cell was quenched with the gradient, and the glasses in the method's own check against measurements with the direct forces. The optical permittivity is from r²SCAN in VASP.", "check_against_measurements": {"summary": "This method failed its check, against internal photoemission from one group on 12 channels and photoemission from seven groups on silicon. Between channels, a change in the insulator's conduction edge over the channel's valence edge was 0.68 eV off (root mean square), where 0.5 was allowed and predicting no change gives 0.70. A change of insulator was 0.69 eV off for electrons, against 0.64, and 0.87 for holes, against 0.92. Without silica, both were about twice as far off as predicting no change. Against internal photoemission, the conduction edges of insulators other than silica lay 0.5 eV too low on silicon, on average, and 0.5 eV too high on germanium. Barriers for holes were 0.7 eV too high on average, and Al₂O₃'s and HfO₂'s on silicon 0.9 to 2.3 eV too high. Nine of the alloy channels weren't compared, SiGe among them. The channel's gap, which the barrier for electrons subtracts, is unchecked, as are the density, the permittivity and the bonds.", "properties": {}}, "caveats": ["By our own rule, a cell is partly crystallised if its cations' strongest Bragg peak is over half a perfect crystal's. Glassy ones have 0.15 to 0.4 of it, and some lie between.", "The hybrid's gaps of these glasses can miss those of real films by about 2 eV either way. Silica's is 9.9 eV against a measured 8.9 (Afanas'ev and Stesmans, 2000)."], "quench_ps": 13.8, "partly_crystallised": false, "density_g_cm3": 3.775, "optical_permittivity_zz": 3.292, "gap_ev": {"r2scan": 3.16, "hse06": 4.143, "dielectric_dependent_pbe0": 5.373, "dielectric_dependent_pbe0_with_vibrations": 5.225}, "cations": {"Al": {"anions_around": 4.351, "median_bond_angstrom": 1.818}, "Ga": {"anions_around": 4.25, "median_bond_angstrom": 1.905}}, "largest_force_left_ev_angstrom": 0.025, "structure_from_learned_potential": {"lattice_angstrom": [[11.25, 0.0, 0.0], [0.0, 11.25, 0.0], [0.0, 0.0, 11.25]], "sites_fractional": [["O", 0.7697, 0.18, 0.5181], ["O", 0.1834, 0.051, 0.9579], ["O", 0.3235, 0.9776, 0.5832], ["N", 0.733, 0.4388, 0.8825], ["Al", 0.8622, 0.1559, 0.643], ["O", 0.5933, 0.3829, 0.6393], ["Al", 0.3249, 0.4004, 0.4361], ["O", 0.9874, 0.0809, 0.5743], ["Al", 0.6377, 0.3192, 0.9476], ["O", 0.3024, 0.7944, 0.2779], ["O", 0.366, 0.456, 0.5827], ["O", 0.9096, 0.951, 0.3612], ["Al", 0.7103, 0.3817, 0.2006], ["N", 0.0238, 0.6743, 0.7554], ["Al", 0.5083, 0.9434, 0.3363], ["O", 0.5043, 0.4026, 0.9228], ["Al", 0.918, 0.7965, 0.391], ["Al", 0.6156, 0.1933, 0.4711], ["Al", 0.408, 0.806, 0.1452], ["Al", 0.6918, 0.4846, 0.7296], ["Ga", 0.7167, 0.9115, 0.6827], ["Ga", 0.0795, 0.4064, 0.5155], ["Al", 0.9967, 0.0597, 0.4208], ["Al", 0.1952, 0.6784, 0.3383], ["O", 0.7403, 0.948, 0.9464], ["Al", 0.1479, 0.0224, 0.5977], ["Ga", 0.8595, 0.1829, 0.1078], ["O", 0.3664, 0.7047, 0.0348], ["Al", 0.2497, 0.4859, 0.2028], ["O", 0.9663, 0.4494, 0.9465], ["O", 0.2144, 0.1517, 0.2183], ["Al", 0.2749, 0.8267, 0.5875], ["O", 0.9329, 0.5949, 0.1673], ["N", 0.7483, 0.0676, 0.1746], ["Ga", 0.8409, 0.2744, 0.3751], ["O", 0.1346, 0.3884, 0.6743], ["Al", 0.4422, 0.0202, 0.6727], ["Al", 0.6667, 0.7181, 0.4286], ["O", 0.0327, 0.5651, 0.5147], ["O", 0.6859, 0.7857, 0.5746], ["O", 0.2313, 0.812, 0.8679], ["O", 0.8051, 0.8152, 0.777], ["Al", 0.051, 0.9728, 0.0355], ["Al", 0.8672, 0.343, 0.8711], ["N", 0.8079, 0.547, 0.6473], ["O", 0.5431, 0.9007, 0.1841], ["O", 0.3681, 0.0416, 0.8165], ["N", 0.3127, 0.5432, 0.3515], ["O", 0.5779, 0.6318, 0.97], ["O", 0.9982, 0.903, 0.8994], ["N", 0.9197, 0.2667, 0.7422], ["Al", 0.8544, 0.8374, 0.9343], ["Ga", 0.2143, 0.9439, 0.2845], ["O", 0.365, 0.2833, 0.7615], ["O", 0.5674, 0.0775, 0.9767], ["N", 0.8676, 0.3346, 0.1837], ["O", 0.9136, 0.8606, 0.0967], ["Ga", 0.2422, 0.662, 0.9462], ["N", 0.7728, 0.7761, 0.3037], ["Ga", 0.3599, 0.1668, 0.3081], ["N", 0.5615, 0.5943, 0.7225], ["Al", 0.4311, 0.1011, 0.0483], ["Al", 0.0877, 0.8226, 0.7973], ["Ga", 0.2826, 0.4305, 0.7256], ["O", 0.9181, 0.3769, 0.4752], ["Ga", 0.4759, 0.564, 0.8604], ["Ga", 0.6432, 0.9726, 0.077], ["N", 0.6757, 0.2909, 0.3377], ["Al", 0.5162, 0.2651, 0.7119], ["O", 0.0831, 0.6726, 0.9944], ["O", 0.012, 0.125, 0.0743], ["O", 0.4244, 0.2801, 0.404], ["O", 0.3855, 0.7343, 0.6343], ["N", 0.138, 0.3617, 0.1475], ["O", 0.7832, 0.5795, 0.394], ["O", 0.5906, 0.0709, 0.3724], ["Ga", 0.5396, 0.7508, 0.6608], ["O", 0.5215, 0.1465, 0.6076], ["Al", 0.9808, 0.6014, 0.8973], ["Al", 0.3604, 0.3823, 0.9769], ["Al", 0.624, 0.1697, 0.2343], ["Al", 0.7029, 0.0964, 0.8757], ["O", 0.0449, 0.7487, 0.3142], ["N", 0.3071, 0.517, 0.8712], ["O", 0.1418, 0.0045, 0.4248], ["Al", 0.5123, 0.5125, 0.5874], ["Al", 0.1578, 0.2066, 0.048], ["O", 0.6314, 0.2877, 0.1024], ["Al", 0.2676, 0.1678, 0.8336], ["O", 0.6143, 0.2212, 0.8226], ["N", 0.6894, 0.5339, 0.1466], ["Al", 0.8748, 0.5241, 0.5067], ["O", 0.3812, 0.4608, 0.1137], ["O", 0.2008, 0.7269, 0.489], ["O", 0.767, 0.0579, 0.7299], ["Al", 0.7251, 0.5694, 0.9842], ["Ga", 0.8183, 0.9214, 0.2261], ["O", 0.3629, 0.005, 0.3344], ["Al", 0.0715, 0.7094, 0.5867], ["O", 0.9263, 0.763, 0.5408], ["N", 0.1285, 0.868, 0.6507], ["Ga", 0.9856, 0.4378, 0.1212], ["O", 0.3353, 0.2213, 0.9963], ["O", 0.3737, 0.95, 0.0531], ["Ga", 0.4339, 0.6622, 0.3669], ["O", 0.9822, 0.187, 0.335], ["Al", 0.0761, 0.2616, 0.7513], ["O", 0.4964, 0.6851, 0.2181], ["Ga", 0.8632, 0.6926, 0.6876], ["O", 0.5237, 0.8074, 0.4117], ["Al", 0.0456, 0.7199, 0.1514], ["O", 0.8414, 0.6716, 0.9471], ["O", 0.1511, 0.2688, 0.8926], ["Al", 0.1161, 0.2626, 0.2853], ["Al", 0.7949, 0.6225, 0.2413], ["O", 0.5563, 0.5951, 0.4633], ["O", 0.1658, 0.6161, 0.1919], ["O", 0.1317, 0.8928, 0.1469], ["Ga", 0.519, 0.5667, 0.1155], ["O", 0.7967, 0.2118, 0.9511], ["N", 0.1809, 0.3313, 0.4142], ["O", 0.1703, 0.1392, 0.7062], ["O", 0.5523, 0.9128, 0.7133], ["O", 0.4726, 0.1524, 0.1874], ["Al", 0.2932, 0.9427, 0.9209]]}, "structure_after_r2scan": {"lattice_angstrom": [[11.543, -0.257, 0.366], [-0.257, 11.046, -0.109], [0.366, -0.109, 11.181]], "sites_fractional": [["O", 0.7688, 0.1799, 0.5216], ["O", 0.1807, 0.0477, 0.9593], ["O", 0.3893, 0.9531, 0.5614], ["N", 0.739, 0.449, 0.8759], ["Al", 0.8608, 0.1683, 0.6396], ["O", 0.5919, 0.3938, 0.6403], ["Al", 0.3158, 0.4039, 0.4363], ["O", 0.9736, 0.0781, 0.5699], ["Al", 0.6321, 0.3326, 0.9397], ["O", 0.302, 0.803, 0.2582], ["O", 0.3706, 0.4608, 0.5783], ["O", 0.9108, 0.9469, 0.35], ["Al", 0.7054, 0.3788, 0.2047], ["N", 0.0243, 0.6762, 0.752], ["Al", 0.4574, 0.953, 0.4123], ["O", 0.5024, 0.3893, 0.8825], ["Al", 0.9267, 0.7953, 0.392], ["Al", 0.6236, 0.1958, 0.4923], ["Al", 0.4207, 0.7942, 0.1321], ["Al", 0.6857, 0.5009, 0.7318], ["Ga", 0.7184, 0.9125, 0.6913], ["Ga", 0.0773, 0.3999, 0.5288], ["Al", 0.9903, 0.0621, 0.4131], ["Al", 0.2058, 0.6821, 0.331], ["O", 0.7475, 0.961, 0.9386], ["Al", 0.1147, 0.023, 0.5944], ["Ga", 0.8555, 0.1738, 0.1102], ["O", 0.3849, 0.7181, 0.9913], ["Al", 0.2539, 0.4823, 0.192], ["O", 0.9643, 0.4507, 0.9492], ["O", 0.2123, 0.1475, 0.2146], ["Al", 0.2868, 0.8265, 0.5907], ["O", 0.9467, 0.5956, 0.1648], ["N", 0.7382, 0.0578, 0.1835], ["Ga", 0.8415, 0.2899, 0.3674], ["O", 0.1388, 0.3932, 0.6829], ["Al", 0.4597, 0.0233, 0.683], ["Al", 0.6463, 0.7433, 0.4275], ["O", 0.0353, 0.5616, 0.5175], ["O", 0.6655, 0.8107, 0.569], ["O", 0.2275, 0.8132, 0.867], ["O", 0.8041, 0.8148, 0.7746], ["Al", 0.0387, 0.9674, 0.0376], ["Al", 0.8634, 0.3482, 0.8736], ["N", 0.7946, 0.5631, 0.6309], ["O", 0.5562, 0.868, 0.152], ["O", 0.3583, 0.0364, 0.808], ["N", 0.3018, 0.5419, 0.3476], ["O", 0.5839, 0.6072, 0.9812], ["O", 0.9986, 0.9047, 0.8938], ["N", 0.9261, 0.2688, 0.7474], ["Al", 0.8522, 0.8464, 0.9301], ["Ga", 0.2114, 0.9471, 0.2715], ["O", 0.3543, 0.2815, 0.764], ["O", 0.5726, 0.0842, 0.9755], ["N", 0.8597, 0.3294, 0.1848], ["O", 0.8977, 0.8775, 0.0902], ["Ga", 0.2429, 0.6608, 0.9396], ["N", 0.7793, 0.7586, 0.3226], ["Ga", 0.3566, 0.1762, 0.2976], ["N", 0.5565, 0.6072, 0.7296], ["Al", 0.4377, 0.1067, 0.0506], ["Al", 0.0946, 0.8249, 0.7968], ["Ga", 0.2862, 0.4326, 0.724], ["O", 0.9215, 0.357, 0.4986], ["Ga", 0.4669, 0.596, 0.8777], ["Ga", 0.6425, 0.9734, 0.0684], ["N", 0.6732, 0.2794, 0.342], ["Al", 0.5147, 0.2841, 0.7373], ["O", 0.0874, 0.6715, 0.991], ["O", 0.0071, 0.1224, 0.0758], ["O", 0.4157, 0.3005, 0.3803], ["O", 0.3782, 0.7322, 0.6551], ["N", 0.1338, 0.3592, 0.1521], ["O", 0.822, 0.5135, 0.3701], ["O", 0.5726, 0.0632, 0.4039], ["Ga", 0.5291, 0.7621, 0.6761], ["O", 0.522, 0.1611, 0.6232], ["Al", 0.9809, 0.6061, 0.9004], ["Al", 0.3617, 0.3739, 0.955], ["Al", 0.6179, 0.1387, 0.267], ["Al", 0.7062, 0.1056, 0.874], ["O", 0.0556, 0.7417, 0.3171], ["N", 0.3093, 0.5155, 0.8712], ["O", 0.1291, 0.003, 0.4225], ["Al", 0.5156, 0.5192, 0.5892], ["Al", 0.1581, 0.2014, 0.0513], ["O", 0.5997, 0.3435, 0.0944], ["Al", 0.2563, 0.1564, 0.8279], ["O", 0.6279, 0.2264, 0.8163], ["N", 0.7034, 0.5392, 0.1563], ["Al", 0.882, 0.5108, 0.5064], ["O", 0.3793, 0.4487, 0.0976], ["O", 0.2144, 0.731, 0.4851], ["O", 0.7707, 0.063, 0.7283], ["Al", 0.7314, 0.5733, 0.9918], ["Ga", 0.8067, 0.9106, 0.2305], ["O", 0.3467, 0.0163, 0.339], ["Al", 0.0794, 0.7117, 0.5807], ["O", 0.943, 0.7736, 0.5424], ["N", 0.1444, 0.8758, 0.6495], ["Ga", 0.9868, 0.4317, 0.1219], ["O", 0.3376, 0.2154, 0.9985], ["O", 0.3705, 0.9574, 0.0563], ["Ga", 0.4363, 0.6462, 0.3591], ["O", 0.9794, 0.1902, 0.3302], ["Al", 0.0769, 0.2637, 0.7618], ["O", 0.4739, 0.6557, 0.2002], ["Ga", 0.8735, 0.6944, 0.6869], ["O", 0.5074, 0.8049, 0.3974], ["Al", 0.0652, 0.7121, 0.1519], ["O", 0.8463, 0.6791, 0.9489], ["O", 0.1532, 0.2645, 0.8977], ["Al", 0.1173, 0.2621, 0.2902], ["Al", 0.8106, 0.6075, 0.2505], ["O", 0.5598, 0.5989, 0.4559], ["O", 0.1846, 0.6183, 0.1769], ["O", 0.1197, 0.8843, 0.1405], ["Ga", 0.5359, 0.5236, 0.1234], ["O", 0.7894, 0.2208, 0.9618], ["N", 0.1776, 0.3206, 0.4254], ["O", 0.1596, 0.1354, 0.7029], ["O", 0.5571, 0.9209, 0.7393], ["O", 0.4862, 0.1454, 0.192], ["Al", 0.2921, 0.942, 0.9293]]}, "run_times": ["r²SCAN and HSE06 on the channel's crystal in our DFT code (8 atoms): 44 s on 16 vCPUs (Intel Xeon).", "melt and quench of the insulator on the channel with PET-MAD, 10 runs (261 atoms): 768 to 1,365 s each on 16 vCPUs (AMD EPYC, Intel Xeon).", "r²SCAN relaxation of the stack in our DFT code, 10 runs (261 atoms): 346 to 709 s each on 16 vCPUs (Intel Xeon).", "melt, quench and vibrations of the glass with PET-MAD, on its energy's gradient, 6 runs (125 atoms): 3,191 to 5,780 s each on 4 vCPUs (AMD EPYC, Intel Xeon).", "r²SCAN relaxation of the glass in our DFT code, 6 runs (125 atoms): 97 to 884 s each on 16 vCPUs (AMD EPYC, Intel Xeon).", "levels of the glass in our DFT code, once with HSE06 and twice with dielectric-dependent PBE0, 6 runs (125 atoms): 226 to 333 s each on 16 vCPUs (AMD EPYC, Intel Xeon)."]}